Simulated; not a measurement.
{"formula": "Sb2Te2S", "space_group": "Pnma", "property": "surface energy and band edges", "of": {"face": "(1 1 0)", "termination": "Te, with S at 1.00 Å, Sb at 1.45 Å, Te at 1.67 Å, Sb at 2.02 Å and Te at 2.56 Å beneath it as cut"}, "method": {"name": "r²SCAN+rVV10 on a slab", "program": "dft"}, "notes": ["The cut isn't flat, but goes round some atoms.", "The slab is bare and stoichiometric. A learned potential (PET-OMat) chose its cut and starting positions, from which r²SCAN+rVV10 relaxed it.", "The values leave out spin–orbit coupling.", "The remaining notes are on the crystal's structure and ground state.", "Without spin–orbit coupling, a narrow gap in r²SCAN+rVV10 of a compound of Sb, Te, Hg or Tl can be too wide as well as too narrow."], "caution": "Some of these results are doubtful; see the notes after them.", "values": {"surface_energy_J_per_m2": null, "ionisation_energy_eV": null, "electron_affinity_eV": null}, "structure": {"cell": {"a": 9.621, "b": 6.054, "c": 10.923}, "sites": [["Sb", "4c", 0.0629, 0.25, 0.2275], ["Sb", "4c", 0.174, 0.25, 0.5832], ["Te", "4c", 0.3692, 0.25, 0.0688], ["Te", "4c", 0.4574, 0.25, 0.6632], ["S", "4c", 0.2623, 0.25, 0.3717]], "relaxed_in": "r²SCAN+rVV10", "starting_structure": "a calculated one from the Alexandria database", "slab": {"atoms": 60, "thickness_A": 15.4, "surface_cell": {"a": 11.37, "b": 10.92, "gamma": 90.0}}}, "ground_state": {"method": "r²SCAN+rVV10", "program": "dft", "energy_above_hull_meV_per_atom": 69, "magnetic_order": "none"}, "notes_on_the_results": {"notes": ["More than 3.5 Å below the face, neighbouring atoms move 0.5 Å against each other as the slab relaxes, so it may no longer be a piece of this crystal. So its figures are unreliable, and none is given as a value.", "The cut breaks 6.4 Sb–Te (3.06 to 3.11 Å) bonds per nm², besides 3.2 Sb–Te (3.42 to 3.47 Å) and 1.6 Sb–S (3.09 Å) contacts, for the two new faces together.", "The remaining notes are on the crystal's structure and ground state.", "Another structure of this formula, one built by analogy with a form of Sb₂Te₂Se, in space group R-3m, whose strongest bonds, judged by their lengths, form layers, lies 67 meV per atom below the crystal.", "The ground state's band edges weren't searched for again with spin–orbit coupling, so its gap with that may be too wide."], "on_the_method": {"known_error": "None applies, since it gives no value."}}, "run_times": {"this_property": ["The learned potential PET-OMat, first guess at the structure, which DFT may not use (20 atoms): 12 s on 4 vCPUs (AMD EPYC).", "The learned potential PET-OMat, screening and relaxations of candidate slabs, 3 runs (at most 128 atoms): from 45 s (1 face) to 7.6 min (14 faces) on 16 vCPUs (AMD EPYC), summing to 9.3 min.", "r²SCAN+rVV10 relaxation in a fixed cell, 7 runs (cell with vacuum): from 31 s (40 atoms, 9 k-points, 6 steps) to 2.3 min (80 atoms, 6 k-points, 8 steps) on 16 vCPUs (AMD EPYC), summing to 9.3 min.", "r²SCAN+rVV10 single point, 13 runs: from 11 s (20 atoms, 54 k-points) to 75 s (80 atoms, 9 k-points, cell with vacuum) on 16 vCPUs (AMD EPYC), summing to 6.3 min.", "r²SCAN+rVV10 single point with band energies, 4 runs: from 8 s (20 atoms, 45 k-points, bands at 1 k-point) to 3.1 min (80 atoms, 9 k-points, bands at 12 k-points, cell with vacuum) on 16 vCPUs (AMD EPYC), summing to 5.5 min.", "HSE06 single point with band energies, 7 runs (20 atoms, 45 k-points): from 48 s (bands at 7 k-points) to 58 s (bands at 12 k-points) on 32 vCPUs (AMD EPYC), summing to 6.4 min.", "HSE06 single point, 3 runs (4 k-points, cell with vacuum): from 1.9 min (40 atoms) to 4.9 min (60 atoms) on 16 vCPUs (AMD EPYC), summing to 9.2 min.", "Together these used 14 vCPU-hours.", "These runs were for 4 cuts of its faces together."]}}